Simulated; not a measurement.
{"material": "amorphous Al₇₉Ti₂₁ oxide", "nominal_atomic_percent": {"Al": 30.33, "O": 61.61, "Ti": 8.06}, "how_its_cells_were_made": "The learned potential PET-MAD-S 1.6 cooled 6 melts of about 99 atoms (starting temperature 2800 to 3600 K) at 62 to 79 K/ps, with its pressure corrected to DFT's, to 45% of their starting temperature, and then to 300 K in a few ps. VASP, in r²SCAN+rVV10 without spin, then relaxed each glass's atoms and volume at 0 K. Springs kept the hot anions from pairing. So fast a quench leaves more disorder than a real glass has, and the composition may really crystallise or unmix.", "cell": "Number 3 of 6. One cell's values scatter about the glass's.", "atoms_in_the_cell": {"Al": 30, "O": 61, "Ti": 8}, "structure": {"method": "A learned potential's quench, last relaxed in r²SCAN+rVV10 by our DFT code.", "cubic_cell_side_angstrom": 10.274, "positions_angstrom": {"Al": [[8.01, 1.06, 4.1], [0.47, 6.02, 1.93], [8.44, 6.44, 10.19], [2.35, 9.98, 9.48], [5.87, 3.9, 3.61], [7.97, 6.49, 3.01], [0.84, 0.95, 1.15], [1.5, 3.57, 1.5], [10.12, 8.98, 9.21], [2.17, 7.39, 4.44], [1.65, 4.39, 6.37], [4.53, 6.47, 5.81], [4.56, 3.85, 6.01], [8.88, 3.7, 2.61], [8.07, 9.45, 1.47], [3.13, 2.26, 3.44], [5.58, 5.84, 0.98], [7.25, 7.77, 6.38], [9.96, 7.06, 5.44], [5.86, 1.14, 2.45], [4.64, 3.3, 0.86], [5.3, 7.78, 3.48], [9.41, 10.13, 6.29], [7.53, 5.1, 5.49], [6.22, 5.21, 8.34], [3.17, 9.84, 2.54], [3.07, 5.7, 10.05], [4.83, 8.57, 0.46], [9.55, 4.67, 7.65], [4.67, 9.18, 7.62]], "O": [[2.42, 10.25, 1.0], [5.86, 2.73, 6.34], [5.72, 1.9, 0.82], [9.85, 10.18, 1.86], [4.05, 9.33, 9.32], [0.72, 7.72, 1.35], [0.82, 2.52, 0.24], [2.27, 5.88, 8.54], [6.55, 2.24, 3.63], [1.47, 8.53, 8.62], [0.24, 5.78, 6.59], [8.21, 3.2, 1.06], [3.19, 3.08, 1.77], [0.25, 4.31, 2.5], [7.95, 0.96, 5.93], [8.79, 8.21, 10.09], [4.59, 8.84, 2.21], [4.21, 6.92, 0.46], [2.01, 8.96, 3.48], [5.52, 4.38, 1.96], [9.74, 0.07, 4.51], [0.56, 1.04, 6.7], [1.37, 1.85, 2.7], [9.31, 5.53, 9.08], [8.42, 6.45, 4.76], [6.77, 3.56, 8.75], [4.83, 5.25, 7.22], [4.08, 0.24, 6.7], [4.19, 0.91, 2.99], [3.83, 7.76, 6.98], [4.18, 3.43, 4.26], [9.01, 9.77, 8.07], [0.52, 0.21, 9.78], [1.85, 5.28, 0.97], [8.62, 8.18, 2.72], [0.84, 3.44, 5.11], [6.51, 8.97, 0.37], [2.37, 1.23, 8.54], [0.75, 3.63, 7.81], [9.17, 2.28, 3.58], [8.89, 8.39, 6.1], [8.94, 2.25, 8.63], [5.75, 5.08, 5.01], [7.17, 0.01, 2.82], [6.7, 6.08, 9.9], [3.85, 7.05, 4.13], [8.38, 3.88, 6.5], [7.25, 6.12, 7.06], [7.66, 4.6, 3.55], [3.05, 3.19, 6.68], [6.38, 8.7, 7.7], [2.37, 1.31, 4.81], [8.07, 0.54, 0.23], [0.59, 6.78, 3.74], [4.44, 4.57, 9.97], [5.95, 7.79, 5.16], [8.91, 5.94, 1.57], [6.63, 1.0, 8.45], [6.3, 6.8, 2.41], [1.22, 8.01, 5.84], [2.68, 5.8, 5.81]], "Ti": [[2.69, 1.34, 6.67], [7.49, 2.3, 10.04], [7.31, 2.31, 7.15], [2.07, 7.17, 7.36], [7.38, 9.76, 9.04], [0.52, 1.79, 4.53], [0.46, 2.02, 8.65], [0.19, 8.71, 2.74]]}}, "density": {"method": "The volume that VASP's r²SCAN+rVV10 gave after the learned potential's quench.", "known_error": "It was 4% from the measured density (root mean square) in 45 oxide glasses and dense films.", "g_per_cm3": 3.32}, "thermal_conductivity": {"method": "Calculated by the harmonic theory of Allen and Feldman, in r²SCAN+rVV10 without spin, by our plane-wave PAW DFT code. That relaxed the cell's atoms again at its volume, to 0.003 eV/Å, and found its force constants by perturbation theory, at 500 eV and Γ. They were interpolated to 4×4×4 wavevectors, with the long-ranged forces of the Born charges. A mode's diffusivity sums its couplings to the others by the heat flux, and we gave that sum's delta function a Gaussian's standard deviation of 1.5 meV, which is four spacings of the lower half of the modes. The modes have Bose–Einstein statistics, and the structure is frozen at every temperature. Anharmonicity, the long free paths of sound waves, any electrons' heat and a film's interfaces are left out.", "known_error": "It usually reads low, and it failed its check on films. For about 55 bulk oxide glasses at room temperature, it gave a median 0.8 of the measured value, and 0.65 to 1.1 for eight in ten. About a quarter of those were measured as diffusivities, which we multiplied by our own heat capacities. For 19 oxide and nitride films the median was 0.8 too, but that range was 0.5 to 1.6, and it predicted the changes between one laboratory's films no better than assuming none. In–Zn and In–Ga–Zn oxides read 0.45 to 0.75, and no oxide of Hf or Zr could be checked. Other temperatures are nearly unchecked, and the cold values can be much lower still, as Si₃N₄'s was at 100 K.", "at_300_k_w_per_m_k": 1.37, "along_x_y_and_z_at_300_k_w_per_m_k": [1.45, 1.29, 1.38], "by_temperature_w_per_m_k": {"100 K": 0.526, "150 K": 0.829, "200 K": 1.07, "250 K": 1.24, "300 K": 1.37, "400 K": 1.54, "500 K": 1.64, "600 K": 1.7}}, "dielectric_response": {"method": "Perturbation theory in r²SCAN+rVV10 by our DFT code, on a shifted 2×2×2 mesh, with the ions' part from the harmonic modes at Γ. One soft mode can dominate that part in a cell.", "known_error": "These weren't themselves checked against measurements. In 356 oxide cells both constants were a median 2% above those of a method in VASP, whose static constant erred by about 25% against measured oxides. That one was 1.6 to 1.8 times too high for five of nine films with much La or Zr, and only 0.4 to 0.6 of the four highest measured constants, those of Nb₂O₅, SrTa₂O₆, LaLuO₃ and a bismuth borate.", "electronic_dielectric_constant": 3.31, "static_dielectric_constant": 11.3, "mean_born_charges_e": {"Al": 2.92, "O": -1.99, "Ti": 4.23}}, "run_times": ["r²SCAN+rVV10 relaxation, perturbation theory with a field and Allen–Feldman sums in our DFT code (99 atoms): 404 s on 16 vCPUs (AMD EPYC)."]}